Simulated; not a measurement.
{"formula": "AuOsBr6", "space_group": "C2/m", "property": "magnetic ground state among collinear orders", "method": {"name": "r²SCAN+rVV10", "program": "dft", "known_error": "On insulators without a U in our tests, it told rightly whether a magnet has a net moment or is an antiferromagnet in 124 of 135, missed measured ordered moments by 0.4 μB on average, and gave an order to 9 of 22 that really have none. Its competing phases and elements may have used any of our builds. Put on one zero, their energies agreed within 0.13 meV per atom in nine of ten, but about one magnetic run in fifty ended in another state."}, "notes": ["The moments are spins alone, and a site's is that within a sphere whose radius is about 0.4 of its atom's shortest bond. That holds only a third to three quarters of a 4d or 5d ion's spin.", "A label such as Br1 counts that element's sites, in the structure's order.", "The values with spin–orbit coupling rest on a further run, with no atom moved and the spins started along c. All the others leave it out.", "Without a U, the gap in r²SCAN+rVV10 of a compound with moments on an open d shell can be several times too narrow.", "The magnetic orders were compared without spin–orbit coupling, which is strong on Os, and can change which is lowest."], "caution": "Some of these results are doubtful; see the notes after them.", "values": {"magnetic_order": "antiferromagnetic", "kind_of_order_is_decided_in_this_method": true, "net_moment_μB_per_formula_unit": 0.0, "site_moments_μB": {"Au": [0.33, -0.33], "Os": [1.13, -1.13], "Br1": [0.13, -0.13], "Br2": [0.09, -0.09]}, "with_spin_orbit": {"sizes_of_spin_moments_μB": {"Au": 0.33, "Os": 1.07}}, "without_it_on_the_same_k_points": {"sizes_of_spin_moments_μB": {"Au": 0.33, "Os": 1.13}}, "list_of_orders": [{"order": "the ground state's order (spins opposed in 3/4 of the Os–Os pairs at 6.35 Å and half at 6.78 Å)", "energy_meV_per_magnetic_atom": -48}, {"order": "spins opposed in none of the Os–Os pairs at 6.35 Å and all at 6.78 Å", "energy_meV_per_magnetic_atom": -45}, {"order": "spins opposed in half of the Os–Os pairs at 6.35 Å and all at 6.78 Å", "energy_meV_per_magnetic_atom": -44}, {"order": "spins opposed in all of the Os–Os pairs at 6.35 Å and all at 6.78 Å", "energy_meV_per_magnetic_atom": -41}, {"order": "parallel spins on Os with Au opposed", "energy_meV_per_magnetic_atom": 0}]}, "structure": {"cell": {"a": 6.825, "b": 10.77, "c": 6.763, "beta": 113.48}, "sites": [["Au", "2a", 0, 0, 0], ["Os", "2d", 0, 0.5, 0.5], ["Br", "4i", 0.2855, 0, 0.7127], ["Br", "8j", 0.2419, 0.3394, 0.7458]], "relaxed_in": "r²SCAN+rVV10", "starting_structure": "a calculated one from the Alexandria database"}, "ground_state": {"method": "r²SCAN+rVV10", "program": "dft", "energy_above_hull_meV_per_atom": 18}, "notes_on_the_results": {"notes": ["By their coarse meshes of k-points, the list's energies can be several meV off.", "Spins are opposed in 3/4 of the Os–Os pairs at 6.37 Å and in half at 6.76 Å. The pairs that Br bridges at over 140° are Au–Br–Os at 5.68 Å (180°), all parallel.", "This is the lowest state found from 18 collinear starts. The list's distances and energies, per Os, are from rougher runs with fewer k-points, on the structure relaxed from parallel spins. With the two compared states relaxed and with the full k-points, this state lies 66 meV per Os below parallel spins. The list leaves out further states, from −40 up. In the list, the state at 0 is a metal.", "In its magnetic order, a distortion shifts atoms by up to 0.02 Å, which is averaged out in the structure that is given.", "The ground state's band edges weren't searched for again with spin–orbit coupling, so its gap with that may be too wide."]}}